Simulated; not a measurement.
{"formula": "Ba6RhAu", "space_group": "P-31c", "property": "Bader charges", "method": {"name": "r²SCAN, with Bader's analysis of the density", "program": "our DFT code", "known_error": "In our tests on over 100 crystals, our DFT code's and VASP's mean charges of an element differed by 0.01 e in the median, and by about 0.3 e at most, in perchlorates, where our DFT code's match a calculation with all the electrons."}, "notes": ["A Bader charge is not an oxidation state: in a salt it's usually smaller, and in an alloy it also counts how the atoms share the space.", "Our own script averages the atoms' charges, and gives any maximum of the density on a bond between two like atoms of a non-metal or metalloid to those atoms.", "The values leave out spin–orbit coupling."], "caution": "Some of these results are doubtful; see the notes after them.", "structure": {"cell": {"a": 7.863, "c": 15.119}, "sites": [["Ba", "12i", 0.0046, 0.32, 0.1195], ["Rh", "2b", 0, 0, 0], ["Au", "2c", "1/3", "2/3", 0.25]], "relaxed_in": "r²SCAN", "starting_structure": "a calculated one from the Alexandria database"}, "values": {"mean_charges_e": null}, "ground_state": {"method": "r²SCAN", "program": "our DFT code", "energy_above_hull_meV_per_atom": 8, "magnetic_order": "ferromagnetic", "kind_of_order_is_decided_in_this_method": false}, "notes_on_the_results": {"notes": ["A run for this analysis departs from the ground state's: a moment differs by 0.55 μB. So one of the two isn't converged, or they are in different states. For that reason its figures, which follow, don't count as the crystal's values.", "Bader charges, in e, as each element's mean: Ba +0.64, Rh −2.13 and Au −1.72.", "The atoms' regions have mean volumes, in Å³, of: Ba 50.6, Rh 48.3 and Au 52.9.", "The remaining notes are on the crystal's structure and ground state.", "The crystal lies 8 meV per atom above another structure of this formula, one from OQMD in space group C2/m.", "The magnetic order is undecided, since a rougher run with opposed spins, which are slight within the atomic spheres, ended near or below parallel spins and wasn't followed up. DFT often gives a metal weak moments that the real one lacks, so this one's may not be real."]}, "run_times": {"this_property": ["Our DFT code, r²SCAN single point with Bader charges, 2 runs (16 atoms, 150 k-points, spin-polarised): 3.2 to 3.8 min each on 16 vCPUs (AMD EPYC)."]}}